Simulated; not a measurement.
{"formula": "Y2S3", "space_group": "P2_1/m", "property": "relaxed structure and ground state", "method": {"name": "r²SCAN", "program": "VASP 6.6.1", "in_general": "The crystal is relaxed with density functional theory in VASP, a plane-wave PAW code, using r²SCAN, a meta-GGA functional, with spin. DFT starts from a learned potential's guess (PET-MAD or PET-OMat) where that lies near the starting structure, and from the starting structure too where the guess goes far. A few collinear magnetic orders are tried wherever a moment survives, and the relaxation keeps the starting symmetry unless such an order lowers it. All this is at 0 K, for perfectly ordered crystals, without zero-point energy, spin–orbit coupling, a Hubbard U or long-range dispersion forces. VASP gives the energies, forces and stresses, and our own optimiser moves the atoms and the cell, with the stress corrected for the finite cutoff."}, "structure": {"cell": {"a": 10.2, "b": 4.033, "c": 17.646, "beta": 98.64}, "sites": [["Y", "2e", 0.0129, 0.25, 0.101], ["Y", "2e", 0.3113, 0.25, 0.4798], ["Y", "2e", 0.3126, 0.25, 0.7796], ["Y", "2e", 0.3757, 0.25, 0.07], ["Y", "2e", 0.6702, 0.25, 0.7185], ["Y", "2e", 0.9514, 0.25, 0.3852], ["S", "2e", 0.1323, 0.25, 0.9688], ["S", "2e", 0.1817, 0.25, 0.3185], ["S", "2e", 0.2306, 0.25, 0.6274], ["S", "2e", 0.4484, 0.25, 0.9248], ["S", "2e", 0.4927, 0.25, 0.2319], ["S", "2e", 0.5491, 0.25, 0.5757], ["S", "2e", 0.7898, 0.25, 0.8686], ["S", "2e", 0.8618, 0.25, 0.2177], ["S", "2e", 0.8844, 0.25, 0.5326]], "relaxed_in": "r²SCAN", "starting_structure": "a measured one from the Crystallography Open Database", "before_relaxation": {"space_group": "P2_1/m", "cell": {"a": 10.174, "b": 4.011, "c": 17.523, "beta": 98.6}, "sites": [["Y", "2e", 0.0132, 0.25, 0.102], ["Y", "2e", 0.3111, 0.25, 0.4797], ["Y", "2e", 0.3131, 0.25, 0.7798], ["Y", "2e", 0.375, 0.25, 0.0699], ["Y", "2e", 0.6711, 0.25, 0.719], ["Y", "2e", 0.9507, 0.25, 0.3847], ["S", "2e", 0.1337, 0.25, 0.9683], ["S", "2e", 0.1794, 0.25, 0.3155], ["S", "2e", 0.2326, 0.25, 0.6269], ["S", "2e", 0.4486, 0.25, 0.9243], ["S", "2e", 0.4923, 0.25, 0.232], ["S", "2e", 0.5495, 0.25, 0.5758], ["S", "2e", 0.7891, 0.25, 0.8698], ["S", "2e", 0.8629, 0.25, 0.2183], ["S", "2e", 0.8847, 0.25, 0.5333]]}}, "values": {"volume_Å3_per_atom": 23.92, "density_g_per_cm3": 3.8, "formation_energy_eV_per_atom": -2.404, "cohesive_energy_eV_per_atom": 5.82, "band_gap_eV": 1.89, "least_direct_gap_eV": 1.89, "magnetic_order": "none"}, "measured": ["Measured at 293 K: a = 10.174 Å, b = 4.011 Å, c = 17.523 Å and β = 98.60° (European Journal of Solid State and Inorganic Chemistry 29, 1015, 1992; COD 4030479). The relaxed volume is 1.5% larger. In the measured cell, the relaxed fractional coordinates put every atom within 0.06 Å of its measured place."], "notes_on_the_results": {"notes": ["Relaxed Y₂S₃: space group P2_1/m, 30 atoms in the primitive cell, 23.92 Å³ per atom, 3.80 g/cm³", "Neighbours: Y1 and Y3 have 6 S at 2.69 to 2.86 Å [YS₆ octahedron, angles 77 to 109°]. Y2, Y4 and Y6 have 7 S at 2.69 to 2.96 Å. Y5 has 6 S at 2.63 to 2.83 Å [YS₆ octahedron, angles 84 to 99°]. S1, S2 and S3 have 4 Y at 2.66 to 2.95 Å. S4 and S6 have 4 Y at 2.63 to 2.77 Å. S5 and S7 have 5 Y at 2.75 to 2.94 Å. S8 has 4 Y (2 at 2.69, 1 at 2.75 and 1 at 2.96 Å). S9 has 5 Y (1 at 2.79, 2 at 2.82 and 2 at 2.87 Å). The shortest Y–Y distance is 3.80 Å.", "Formation energy: −2.404 eV per atom, from hcp Y (space group P6_3/mmc, ferromagnetic in r²SCAN, unlike the real metal; the moments lower it by about 40 meV per atom) and orthorhombic S₈ (space group Fddd).", "Magnetism: no moments survive from a start with parallel spins.", "Band gap (r²SCAN): 1.89 eV, direct, at Γ."]}, "run_times": {"this_calculation": ["VASP, r²SCAN single point, 2 runs (30 atoms): 4.1 min (30 k-points) and 5.2 min (8 k-points, spin-polarised, light settings) on 16 vCPUs.", "The learned potential PET-OMat, finite-difference Hessian to precondition DFT's relaxation (30 atoms): 19 s on 4 vCPUs (Intel Xeon).", "VASP, r²SCAN relaxation (30 atoms, 8 k-points, 3 steps): 6.2 min on 16 vCPUs (Intel Xeon).", "VASP, r²SCAN single point with band energies (30 atoms, 16 k-points, bands at 57 k-points): 13 min on 16 vCPUs (Intel Xeon).", "Together these used 7.5 vCPU-hours."]}}